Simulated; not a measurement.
{"formula": "YTe2S", "space_group": "Cmcm", "property": "Bader charges", "method": {"name": "r²SCAN+rVV10, with Bader's analysis of the density", "program": "our DFT code", "known_error": "In our tests on over 100 crystals, our DFT code's and VASP's mean charges of an element differed by 0.01 e in the median, and by about 0.3 e at most, in perchlorates, where our DFT code's match a calculation with all the electrons."}, "notes": ["A Bader charge is not an oxidation state: in a salt it's usually smaller, and in an alloy it also counts how the atoms share the space.", "Our own script averages the atoms' charges, and gives any maximum of the density on a bond between two like atoms of a non-metal or metalloid to those atoms.", "Electrons between the atoms, as in an electride, count as an atom's unless the density has a maximum there.", "The values leave out spin–orbit coupling."], "structure": {"cell": {"a": 4.143, "b": 24.318, "c": 4.246}, "sites": [["Y", "4c", 0, 0.183, 0.25], ["Te", "4c", 0, 0.5767, 0.25], ["Te", "4c", 0, 0.9234, 0.25], ["S", "4c", 0, 0.2938, 0.25]], "relaxed_in": "r²SCAN+rVV10", "starting_structure": "a calculated one from the Alexandria database"}, "values": {"mean_charges_e": {"Y": 1.97, "Te": -0.28, "S": -1.41}, "mean_basin_volumes_Å3": {"Y": 15.7, "Te": 31.0, "S": 29.2}}, "ground_state": {"method": "r²SCAN+rVV10", "program": "our DFT code", "energy_above_hull_meV_per_atom": 85, "magnetic_order": "none"}, "run_times": {"this_property": ["Our DFT code, r²SCAN+rVV10 single point with Bader charges (8 atoms, 480 k-points): 9 s on 16 vCPUs (Intel Xeon)."]}}